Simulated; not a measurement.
{"formula": "KGdCl4", "space_group": "P-1", "property": "Mössbauer parameters", "of": {"nucleus": "155Gd"}, "method": {"name": "r²SCAN+rVV10", "program": "dft", "known_error": "In our tests its isomer shifts missed 17 measured ones by 0.02 mm/s on average, of a range of 0.7."}, "notes": ["The parameters are for atoms at rest. Velocities are for the γ ray of 86.5 keV. The coupling is eQVzz, for the ground level's tabulated quadrupole moment Q of +1270 mb (Stone, IAEA, INDC(NDS)-0833, 2021).", "The isomer shift is against a source in SmPd₃, from the density at the nucleus by a straight line that is fitted to the measured shifts of 17 sites. Thirteen of those sites are in closely related silicides, and none is in an oxide. In our tests on three metals, Vzz was 0.4 to 1.6 times the measured one.", "Spin–orbit coupling is left out, which can move the gradients at and beside Gd. In our tests it moved some heavy elements' by next to nothing, and Bi's in Bi₂Se₃ by over half.", "The gradients are those of the magnetic state, whose order, uneven filling of the orbitals or slight distortion can give a site a gradient or an asymmetry that the structure's symmetry forbids.", "The remaining notes are on the crystal's structure and ground state.", "The gap of a halide in r²SCAN+rVV10 is typically 25 to 35% too narrow, by our tests.", "r²SCAN+rVV10 can choose the wrong magnetic order, or give one to a crystal that really has none."], "caution": "The crystal's structure or ground state is in some doubt; see the notes after the results.", "structure": {"cell": {"a": 6.476, "b": 6.755, "c": 7.586, "alpha": 89.53, "beta": 91.26, "gamma": 80.59}, "sites": [["K", "2i", 0.2228, 0.2104, 0.0414], ["Gd", "2i", 0.2042, 0.7045, 0.4434], ["Cl", "2i", 0.0767, 0.4977, 0.7245], ["Cl", "2i", 0.101, 0.9924, 0.6968], ["Cl", "2i", 0.3512, 0.7506, 0.1278], ["Cl", "2i", 0.4176, 0.2997, 0.4052]], "relaxed_in": "r²SCAN+rVV10", "starting_structure": "a guess, made by putting other elements into another crystal's structure, and relaxing or resizing it with learned potentials"}, "values": {"sites": {"Gd": {"isomer_shift_mm_per_s": 0.57, "quadrupole_coupling_mm_per_s": -4.32, "Vzz_1e21_V_per_m2": -9.81, "asymmetry": 0.79, "Vzz_axis": "at 33° to its shortest bond (to Cl)"}}}, "ground_state": {"method": "r²SCAN+rVV10", "program": "dft", "energy_above_hull_meV_per_atom": 20, "magnetic_order": "antiferromagnetic", "kind_of_order_is_decided_in_this_method": false}, "notes_on_the_results": {"notes": ["No hyperfine field is given, since in our tests at Eu and Gd its contact part was 3 to 8 times the whole measured field.", "The remaining notes are on the crystal's structure and ground state.", "Learned potentials relaxed some other structures of this formula and put them higher, and DFT didn't calculate them, so one may still be lower.", "The magnetic order is undecided, since the lowest states are too close to rank with confidence."]}, "run_times": {"this_property": ["r²SCAN+rVV10 single point with electric field gradients (24 atoms, 72 k-points, spin-polarised): 70 s on 16 vCPUs (Intel Xeon)."]}}